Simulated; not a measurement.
{"formula": "CaSb2Te4", "space_group": "R-3m", "property": "refractive index and optical absorption", "method": {"name": "r²SCAN with spin–orbit coupling, by independent particles, with the shift that would give HSE06's gap without the coupling, and without excitons, local fields or phonons", "program": "dft", "known_error": "In our tests it missed 15 measured gaps of compounds of Tl, Pb or Bi by 0.4 eV on average, mostly too low, and eight refractive indices were 4% too high."}, "notes": ["Each transition is smeared by 0.1 eV, which limits how well an onset is placed.", "Local fields would lower the index and the absorption most for light polarised perpendicular to its layers. In our tests on four layered semiconductors, that index less the one within the layers was 0.2 to 0.6 too high, so a large birefringence may be half the real one, and a small one many times too small or of the wrong sign.", "The remaining notes are on the crystal's structure and ground state.", "The ground state's two gaps alone don't show whether spin–orbit coupling has inverted the bands.", "Without spin–orbit coupling, a narrow gap in r²SCAN+rVV10 of a compound of Sb, Te, Hg or Tl can be too wide as well as too narrow.", "With spin–orbit coupling a gap in r²SCAN+rVV10 is usually too narrow, unless the bands are inverted, so it needn't be nearer the real one than the gap without."], "structure": {"cell": {"a": 4.341, "c": 42.361}, "sites": [["Ca", "3a", 0, 0, 0], ["Sb", "6c", 0, 0, 0.4254], ["Te", "6c", 0, 0, 0.1309], ["Te", "6c", 0, 0, 0.2885]], "relaxed_in": "r²SCAN+rVV10", "starting_structure": "a calculated one, made by putting other elements into a structure from the Materials Project or the Crystallography Open Database and relaxing it with the learned potential PET-OMat"}, "values": {"refractive_index_at_long_wavelengths": 4.35, "electronic_permittivity": 19.0, "refractive_index_at_589_nm": 5.04, "refractive_index_at_589_nm_by_polarisation": {"across c": 4.97, "along c": 5.27}, "birefringence_at_long_wavelengths": 0.519, "birefringence_at_589_nm": 0.306, "abbe_number": null, "onset_of_direct_absorption_at_1_per_μm_eV": 0.66, "onset_above_band_gap_eV": 0.13, "onset_of_direct_absorption_at_10_per_μm_eV": 1.29, "direct_absorption_at_589_nm_per_μm": 40, "efficiency_of_an_ideal_solar_cell_0.5_μm_thick_by_direct_absorption_percent": 15.2}, "ground_state": {"method": "r²SCAN+rVV10", "program": "dft", "energy_above_hull_meV_per_atom": 39, "magnetic_order": "none"}, "notes_on_the_results": {"notes": ["Every transition is moved up by 0.18 eV, which without the coupling would make the least direct gap 0.87 eV, as in HSE06. The coupling narrows r²SCAN's least direct gap by 0.34 eV, to 0.35 eV, which the shift makes 0.53 eV. It narrows r²SCAN's band gap by 0.34 eV, and the same change turns the 0.87 eV in HSE06 into 0.53 eV.", "Some polarisation reaches 1 per μm at 0.63 eV, and at 0.85 eV all of them do, a spread of 0.22 eV. By axis, it is first reached at 0.63 eV across c and 0.85 eV along c.", "Up to 8 eV, the mean ε₂, smoothed, has a peak of 28 at 2.9 eV.", "Light of 589 nm lies above the direct gap, so the index there is the real part of a complex one, which we haven't tested and which can change fast with the wavelength. The mean index doesn't rise from 656 nm to 486, where it is 4.86 and 4.56, so it has no Abbe number.", "Sunlight (AM1.5G) offers 65.7 mA/cm² above the band gap of 0.53 eV, of which a film 500 nm thick on a mirror, with no reflection at its front, absorbs 61.1. With only the radiative loss of a perfect absorber with that gap, a film's efficiency would be 15.2%.", "Without the coupling, by the same functional and shift, absorption would reach 1 per μm at 1.04 eV, which is 0.17 eV above its band gap of 0.87 eV; at 589 nm the absorption would be 38 per μm and the index 4.99; a film's efficiency would be 25.5%.", "The onsets share the error of HSE06's gap. In our tests on 27 semiconductors to which it gave under 1 eV, HSE06 missed the measured gap by 0.2 eV on average."]}, "run_times": {"this_property": ["r²SCAN single point, 2 runs (7 atoms): 5 s (196 k-points) and 7 s (49 k-points) on 4 vCPUs.", "r²SCAN single point with band energies, 2 runs (7 atoms, 98 k-points): 4 s (bands at 3 k-points) and 18 s (bands at 88 k-points) on 4 vCPUs.", "HSE06 single point with band energies (7 atoms, 100 k-points, bands at 3 k-points): 41 s on 16 vCPUs (Intel Xeon).", "r²SCAN+SOC single point with band energies (7 atoms, 100 k-points, with a search for the band edges over many further k-points): 10 s on 16 vCPUs (AMD EPYC).", "r²SCAN+SOC single point with independent-particle optics (7 atoms, 196 k-points, 5,292-point k-mesh for the optics, 92 empty bands): 37 min on 16 vCPUs (AMD EPYC).", "r²SCAN single point with independent-particle optics (7 atoms, 196 k-points, 5,292-point k-mesh for the optics, 46 empty bands): 83 s on 16 vCPUs (AMD EPYC).", "r²SCAN single point with independent-particle optics (7 atoms, 128 k-points, 46 empty bands): 6.2 min on 4 vCPUs (AMD EPYC).", "Together these used 11 vCPU-hours."]}}